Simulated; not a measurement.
{"formula": "Ba3TbInS6", "space_group": "R-3c", "property": "band gap", "method": {"name": "HSE06, without phonons or spin–orbit coupling", "program": "our DFT code", "known_error": "In our tests on six semiconductors with 4f electrons in the core, HSE06's gap was narrower than the measured one, mostly an edge of absorption, by 0.35 eV on average and by up to 0.6."}, "notes": ["Real 4f levels can lie within the gap, and absorb light below it.", "The gap with spin–orbit coupling isn't calculated, since our PAW files with 4f electrons in the core are only scalar-relativistic.", "Spin–orbit coupling, which is left out, may narrow this gap.", "Coordinates of k are in the reciprocal axes of the conventional cell.", "The remaining notes are on the crystal's structure and ground state.", "Tb is calculated as trivalent, with its 4f electrons held in the core, so their moment and levels are left out. Its PAW file is pslibrary's, regenerated with an added f projector that was set by agreement with VASP."], "values": {"band_gap_eV": 3.46, "gap_type": "indirect", "valence_top_at": "zone-boundary point k = (0.5, 0.5, 0)", "conduction_bottom_at": "Γ", "least_direct_gap_eV": 3.61, "least_direct_gap_at": "Γ", "band_gap_with_spin_orbit_eV": null}, "structure": {"cell": {"a": 12.102, "c": 13.792}, "sites": [["Ba", "18e", 0.381, 0, 0.25], ["Tb", "6a", 0, 0, 0.25], ["In", "6b", 0, 0, 0], ["S", "36f", 0.0275, 0.1837, 0.3829]], "relaxed_in": "r²SCAN+rVV10", "starting_structure": "a guess, made by putting other elements into another crystal's structure, and relaxing or resizing it with learned potentials"}, "ground_state": {"method": "r²SCAN+rVV10", "program": "our DFT code", "energy_above_hull_meV_per_atom": 0, "band_gap_eV": 2.91, "magnetic_order_without_4f_moments": "none"}, "run_times": {"this_property": ["Our DFT code, HSE06 single point with band energies (22 atoms, 3×3×3 k-mesh, bands at 3 k-points): 6.9 min on 16 vCPUs (Intel Xeon)."]}}